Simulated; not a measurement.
{"series": "On fluorinated bixbyite In₂O₃(111), with 3.4 F per nm², one In atom takes one Cl after another", "what_changes": "their number", "about": "These values are gathered from the members' own records, and the series may have further members that aren't given here. A pair of members is compared in the methods that have both. The methods disagree on it if two put it in opposite orders, each by more than any stated margin, and it's otherwise too close to tell if one is within that margin. Signs are counted likewise. A percentage is null where the mean size is within the margin. Agreement between methods doesn't show that they're right.", "quantities": [{"quantity": "the energy to take up the last ligand from its acid, in eV", "methods_and_checks": ["A model of a step in thermal atomic layer etching. Materials and reagents are varied systematically, so this pair needn't be a known or workable etch. Each value is the energy of its equation's right side less the left, so a large positive one is a very unfavourable step. What isn't in square brackets is a gas. Each gas is the one written molecule, though some would condense or form dimers, as those of Al and Ga do strongly. Plane-wave PAW DFT, with no zero-point terms. Learned potentials proposed the structures, r²SCAN+rVV10 converged them, and any other method is a single point on those. RPBE has no dispersion term, so can put a state that dispersion binds, as it does a large adsorbed molecule, far too high. This sort missed our check against the temperatures at which chlorosilanes and TiCl₄ begin to etch fluoride powders, which tests only an order. Over 17 cases, the energy of an atom's whole removal from one flat face in r²SCAN+rVV10 put 28 of 38 like pairs (74%) in the measured order, where the mark was 75% and chance gives 50%. Those cases rest on seven slabs, and no other ligand or sort of surface was tested. With two or more ligands on the atom, one search alone can miss a far lower form. "], "members": [{"member": "1", "note": "[surface] + HCl → [In with 1 Cl] + HF.", "r²SCAN+rVV10": -0.39, "HSE06-D3(BJ)": -0.57, "rev-vdW-DF2": -0.37, "RPBE": -0.18, "ωB97M-V": -0.43}, {"member": "2", "note": "[In with 1 Cl] + HCl → [In with 2 Cl] + HF. By a learned potential, the surface with 2 Cl on its In atom and 2 F fewer is metastable by about 0.5 eV.", "r²SCAN+rVV10": -0.31, "HSE06-D3(BJ)": -0.52, "rev-vdW-DF2": -0.31, "RPBE": -0.11, "ωB97M-V": -0.36}, {"member": "3", "note": "[In with 2 Cl] + HCl → [In with 3 Cl] + HF. By a learned potential, the surface with 3 Cl on its In atom and 3 F fewer is metastable by about 0.6 eV.", "r²SCAN+rVV10": -0.28, "HSE06-D3(BJ)": -0.49, "rev-vdW-DF2": -0.28, "RPBE": -0.08, "ωB97M-V": -0.33}], "agreement": {"margin": 0.03, "all methods but RPBE": {"on_each_member's_sign": {"agree": 3, "disagree": 0}, "on_each_pair's_order": {"agree": 2, "disagree": 0, "too_close_to_tell": 1}}, "all methods": {"on_each_member's_sign": {"agree": 3, "disagree": 0}, "on_each_pair's_order": {"agree": 2, "disagree": 0, "too_close_to_tell": 1}}, "HSE06-D3(BJ) against r²SCAN+rVV10": {"on_each_member's_sign": {"agree": 3, "disagree": 0}, "on_each_pair's_order": {"agree": 2, "disagree": 0, "too_close_to_tell": 1}, "mean_difference": -0.2, "mean_absolute_difference_as_percent_of_the_mean_size": 61.2, "mean_absolute_difference_in_changes_between_members_as_percent_of_their_mean_size": 27.3}, "rev-vdW-DF2 against r²SCAN+rVV10": {"on_each_member's_sign": {"agree": 3, "disagree": 0}, "on_each_pair's_order": {"agree": 2, "disagree": 0, "too_close_to_tell": 1}, "mean_difference": 0.00667, "mean_absolute_difference_as_percent_of_the_mean_size": 2.0, "mean_absolute_difference_in_changes_between_members_as_percent_of_their_mean_size": 18.2}, "ωB97M-V against r²SCAN+rVV10": {"on_each_member's_sign": {"agree": 3, "disagree": 0}, "on_each_pair's_order": {"agree": 2, "disagree": 0, "too_close_to_tell": 1}, "mean_difference": -0.0467, "mean_absolute_difference_as_percent_of_the_mean_size": 14.3, "mean_absolute_difference_in_changes_between_members_as_percent_of_their_mean_size": 9.1}, "RPBE against r²SCAN+rVV10": {"on_each_member's_sign": {"agree": 3, "disagree": 0}, "on_each_pair's_order": {"agree": 2, "disagree": 0, "too_close_to_tell": 1}, "mean_difference": 0.203, "mean_absolute_difference_as_percent_of_the_mean_size": 62.2, "mean_absolute_difference_in_changes_between_members_as_percent_of_their_mean_size": 9.1}}}, {"quantity": "the energy for the atom to leave with its ligands, in eV", "methods_and_checks": ["A model of a step in thermal atomic layer etching. Materials and reagents are varied systematically, so this pair needn't be a known or workable etch. Each value is the energy of its equation's right side less the left, so a large positive one is a very unfavourable step. What isn't in square brackets is a gas. Each gas is the one written molecule, though some would condense or form dimers, as those of Al and Ga do strongly. Plane-wave PAW DFT, with no zero-point terms. Learned potentials proposed the structures, r²SCAN+rVV10 converged them, and any other method is a single point on those. RPBE has no dispersion term, so can put a state that dispersion binds, as it does a large adsorbed molecule, far too high. This sort missed our check against the temperatures at which chlorosilanes and TiCl₄ begin to etch fluoride powders, which tests only an order. Over 17 cases, the energy of an atom's whole removal from one flat face in r²SCAN+rVV10 put 28 of 38 like pairs (74%) in the measured order, where the mark was 75% and chance gives 50%. Those cases rest on seven slabs, and no other ligand or sort of surface was tested. With two or more ligands on the atom, one search alone can miss a far lower form. "], "members": [{"member": "1", "note": "[In with 1 Cl] → [vacancy] + InF₂Cl.", "r²SCAN+rVV10": 6.39, "HSE06-D3(BJ)": 6.02, "rev-vdW-DF2": 5.28, "RPBE": 3.46, "ωB97M-V": 6.43}, {"member": "2", "note": "[In with 2 Cl] → [vacancy] + InFCl₂. By a learned potential, the surface with 2 Cl on its In atom and 2 F fewer is metastable by about 0.5 eV.", "r²SCAN+rVV10": 6.09, "HSE06-D3(BJ)": 5.84, "rev-vdW-DF2": 5.0, "RPBE": 3.02, "ωB97M-V": 6.16}, {"member": "3", "note": "[In with 3 Cl] → [vacancy] + InCl₃. By a learned potential, the surface with 3 Cl on its In atom and 3 F fewer is metastable by about 0.6 eV.", "r²SCAN+rVV10": 5.78, "HSE06-D3(BJ)": 5.65, "rev-vdW-DF2": 4.73, "RPBE": 2.57, "ωB97M-V": 5.88}], "agreement": {"margin": 0.03, "all methods but RPBE": {"on_each_member's_sign": {"agree": 3, "disagree": 0}, "on_each_pair's_order": {"agree": 3, "disagree": 0}}, "all methods": {"on_each_member's_sign": {"agree": 3, "disagree": 0}, "on_each_pair's_order": {"agree": 3, "disagree": 0}}, "HSE06-D3(BJ) against r²SCAN+rVV10": {"on_each_member's_sign": {"agree": 3, "disagree": 0}, "on_each_pair's_order": {"agree": 3, "disagree": 0}, "mean_difference": -0.25, "mean_absolute_difference_as_percent_of_the_mean_size": 4.1, "mean_absolute_difference_in_changes_between_members_as_percent_of_their_mean_size": 39.3}, "rev-vdW-DF2 against r²SCAN+rVV10": {"on_each_member's_sign": {"agree": 3, "disagree": 0}, "on_each_pair's_order": {"agree": 3, "disagree": 0}, "mean_difference": -1.08, "mean_absolute_difference_as_percent_of_the_mean_size": 17.8, "mean_absolute_difference_in_changes_between_members_as_percent_of_their_mean_size": 9.8}, "ωB97M-V against r²SCAN+rVV10": {"on_each_member's_sign": {"agree": 3, "disagree": 0}, "on_each_pair's_order": {"agree": 3, "disagree": 0}, "mean_difference": 0.07, "mean_absolute_difference_as_percent_of_the_mean_size": 1.2, "mean_absolute_difference_in_changes_between_members_as_percent_of_their_mean_size": 9.8}, "RPBE against r²SCAN+rVV10": {"on_each_member's_sign": {"agree": 3, "disagree": 0}, "on_each_pair's_order": {"agree": 3, "disagree": 0}, "mean_difference": -3.07, "mean_absolute_difference_as_percent_of_the_mean_size": 50.4, "mean_absolute_difference_in_changes_between_members_as_percent_of_their_mean_size": 45.9}}}, {"quantity": "the energy of the whole removal from this site, in eV", "methods_and_checks": ["A model of a step in thermal atomic layer etching. Materials and reagents are varied systematically, so this pair needn't be a known or workable etch. Each value is the energy of its equation's right side less the left, so a large positive one is a very unfavourable step. What isn't in square brackets is a gas. Each gas is the one written molecule, though some would condense or form dimers, as those of Al and Ga do strongly. Plane-wave PAW DFT, with no zero-point terms. Learned potentials proposed the structures, r²SCAN+rVV10 converged them, and any other method is a single point on those. RPBE has no dispersion term, so can put a state that dispersion binds, as it does a large adsorbed molecule, far too high. This sort missed our check against the temperatures at which chlorosilanes and TiCl₄ begin to etch fluoride powders, which tests only an order. Over 17 cases, the energy of an atom's whole removal from one flat face in r²SCAN+rVV10 put 28 of 38 like pairs (74%) in the measured order, where the mark was 75% and chance gives 50%. Those cases rest on seven slabs, and no other ligand or sort of surface was tested. With two or more ligands on the atom, one search alone can miss a far lower form. "], "members": [{"member": "1", "note": "[surface] + HCl → [vacancy] + InF₂Cl + HF.", "r²SCAN+rVV10": 6.0, "HSE06-D3(BJ)": 5.44, "rev-vdW-DF2": 4.92, "RPBE": 3.28, "ωB97M-V": 6.01}, {"member": "2", "note": "[surface] + 2 HCl → [vacancy] + InFCl₂ + 2 HF.", "r²SCAN+rVV10": 5.39, "HSE06-D3(BJ)": 4.75, "rev-vdW-DF2": 4.33, "RPBE": 2.72, "ωB97M-V": 5.37}, {"member": "3", "note": "[surface] + 3 HCl → [vacancy] + InCl₃ + 3 HF.", "r²SCAN+rVV10": 4.8, "HSE06-D3(BJ)": 4.07, "rev-vdW-DF2": 3.78, "RPBE": 2.2, "ωB97M-V": 4.76}], "agreement": {"margin": 0.03, "all methods but RPBE": {"on_each_member's_sign": {"agree": 3, "disagree": 0}, "on_each_pair's_order": {"agree": 3, "disagree": 0}}, "all methods": {"on_each_member's_sign": {"agree": 3, "disagree": 0}, "on_each_pair's_order": {"agree": 3, "disagree": 0}}, "HSE06-D3(BJ) against r²SCAN+rVV10": {"on_each_member's_sign": {"agree": 3, "disagree": 0}, "on_each_pair's_order": {"agree": 3, "disagree": 0}, "mean_difference": -0.643, "mean_absolute_difference_as_percent_of_the_mean_size": 11.9, "mean_absolute_difference_in_changes_between_members_as_percent_of_their_mean_size": 14.2}, "rev-vdW-DF2 against r²SCAN+rVV10": {"on_each_member's_sign": {"agree": 3, "disagree": 0}, "on_each_pair's_order": {"agree": 3, "disagree": 0}, "mean_difference": -1.05, "mean_absolute_difference_as_percent_of_the_mean_size": 19.5, "mean_absolute_difference_in_changes_between_members_as_percent_of_their_mean_size": 5.0}, "ωB97M-V against r²SCAN+rVV10": {"on_each_member's_sign": {"agree": 3, "disagree": 0}, "on_each_pair's_order": {"agree": 3, "disagree": 0}, "mean_difference": -0.0167, "mean_absolute_difference_as_percent_of_the_mean_size": 0.4, "mean_absolute_difference_in_changes_between_members_as_percent_of_their_mean_size": 4.2}, "RPBE against r²SCAN+rVV10": {"on_each_member's_sign": {"agree": 3, "disagree": 0}, "on_each_pair's_order": {"agree": 3, "disagree": 0}, "mean_difference": -2.66, "mean_absolute_difference_as_percent_of_the_mean_size": 49.4, "mean_absolute_difference_in_changes_between_members_as_percent_of_their_mean_size": 10.0}}}, {"quantity": "the energy to take up the last ligand from another reagent, in eV", "methods_and_checks": ["A model of a step in thermal atomic layer etching. Materials and reagents are varied systematically, so this pair needn't be a known or workable etch. Each value is the energy of its equation's right side less the left, so a large positive one is a very unfavourable step. What isn't in square brackets is a gas. Each gas is the one written molecule, though some would condense or form dimers, as those of Al and Ga do strongly. Plane-wave PAW DFT, with no zero-point terms. Learned potentials proposed the structures, r²SCAN+rVV10 converged them, and any other method is a single point on those. RPBE has no dispersion term, so can put a state that dispersion binds, as it does a large adsorbed molecule, far too high. This sort missed our check against the temperatures at which chlorosilanes and TiCl₄ begin to etch fluoride powders, which tests only an order. Over 17 cases, the energy of an atom's whole removal from one flat face in r²SCAN+rVV10 put 28 of 38 like pairs (74%) in the measured order, where the mark was 75% and chance gives 50%. Those cases rest on seven slabs, and no other ligand or sort of surface was tested. With two or more ligands on the atom, one search alone can miss a far lower form. "], "members": [{"member": "1", "note": "[surface] + SiCl₄ → [In with 1 Cl] + SiFCl₃.", "r²SCAN+rVV10": -0.93, "HSE06-D3(BJ)": -1.01, "rev-vdW-DF2": -0.85, "RPBE": -0.64, "ωB97M-V": -0.95}, {"member": "2", "note": "[In with 1 Cl] + SiCl₄ → [In with 2 Cl] + SiFCl₃. By a learned potential, the surface with 2 Cl on its In atom and 2 F fewer is metastable by about 0.5 eV.", "r²SCAN+rVV10": -0.86, "HSE06-D3(BJ)": -0.95, "rev-vdW-DF2": -0.78, "RPBE": -0.58, "ωB97M-V": -0.88}, {"member": "3", "note": "[In with 2 Cl] + SiCl₄ → [In with 3 Cl] + SiFCl₃. By a learned potential, the surface with 3 Cl on its In atom and 3 F fewer is metastable by about 0.6 eV.", "r²SCAN+rVV10": -0.82, "HSE06-D3(BJ)": -0.92, "rev-vdW-DF2": -0.76, "RPBE": -0.54, "ωB97M-V": -0.85}], "agreement": {"margin": 0.03, "all methods but RPBE": {"on_each_member's_sign": {"agree": 3, "disagree": 0}, "on_each_pair's_order": {"agree": 2, "disagree": 0, "too_close_to_tell": 1}}, "all methods": {"on_each_member's_sign": {"agree": 3, "disagree": 0}, "on_each_pair's_order": {"agree": 2, "disagree": 0, "too_close_to_tell": 1}}, "HSE06-D3(BJ) against r²SCAN+rVV10": {"on_each_member's_sign": {"agree": 3, "disagree": 0}, "on_each_pair's_order": {"agree": 2, "disagree": 0, "too_close_to_tell": 1}, "mean_difference": -0.09, "mean_absolute_difference_as_percent_of_the_mean_size": 10.3, "mean_absolute_difference_in_changes_between_members_as_percent_of_their_mean_size": 18.2}, "rev-vdW-DF2 against r²SCAN+rVV10": {"on_each_member's_sign": {"agree": 3, "disagree": 0}, "on_each_pair's_order": {"agree": 2, "disagree": 0, "too_close_to_tell": 1}, "mean_difference": 0.0733, "mean_absolute_difference_as_percent_of_the_mean_size": 8.4, "mean_absolute_difference_in_changes_between_members_as_percent_of_their_mean_size": 18.2}, "ωB97M-V against r²SCAN+rVV10": {"on_each_member's_sign": {"agree": 3, "disagree": 0}, "on_each_pair's_order": {"agree": 2, "disagree": 0, "too_close_to_tell": 1}, "mean_difference": -0.0233, "mean_absolute_difference_as_percent_of_the_mean_size": 2.7, "mean_absolute_difference_in_changes_between_members_as_percent_of_their_mean_size": 9.1}, "RPBE against r²SCAN+rVV10": {"on_each_member's_sign": {"agree": 3, "disagree": 0}, "on_each_pair's_order": {"agree": 3, "disagree": 0}, "mean_difference": 0.283, "mean_absolute_difference_as_percent_of_the_mean_size": 32.6, "mean_absolute_difference_in_changes_between_members_as_percent_of_their_mean_size": 9.1}}}, {"quantity": "the energy of the whole removal from this site by that reagent, in eV", "methods_and_checks": ["A model of a step in thermal atomic layer etching. Materials and reagents are varied systematically, so this pair needn't be a known or workable etch. Each value is the energy of its equation's right side less the left, so a large positive one is a very unfavourable step. What isn't in square brackets is a gas. Each gas is the one written molecule, though some would condense or form dimers, as those of Al and Ga do strongly. Plane-wave PAW DFT, with no zero-point terms. Learned potentials proposed the structures, r²SCAN+rVV10 converged them, and any other method is a single point on those. RPBE has no dispersion term, so can put a state that dispersion binds, as it does a large adsorbed molecule, far too high. This sort missed our check against the temperatures at which chlorosilanes and TiCl₄ begin to etch fluoride powders, which tests only an order. Over 17 cases, the energy of an atom's whole removal from one flat face in r²SCAN+rVV10 put 28 of 38 like pairs (74%) in the measured order, where the mark was 75% and chance gives 50%. Those cases rest on seven slabs, and no other ligand or sort of surface was tested. With two or more ligands on the atom, one search alone can miss a far lower form. "], "members": [{"member": "1", "note": "[surface] + SiCl₄ → [vacancy] + InF₂Cl + SiFCl₃.", "r²SCAN+rVV10": 5.46, "HSE06-D3(BJ)": 5.01, "rev-vdW-DF2": 4.44, "RPBE": 2.82, "ωB97M-V": 5.48}, {"member": "2", "note": "[surface] + 2 SiCl₄ → [vacancy] + InFCl₂ + 2 SiFCl₃.", "r²SCAN+rVV10": 4.3, "HSE06-D3(BJ)": 3.88, "rev-vdW-DF2": 3.37, "RPBE": 1.8, "ωB97M-V": 4.32}, {"member": "3", "note": "[surface] + 3 SiCl₄ → [vacancy] + InCl₃ + 3 SiFCl₃.", "r²SCAN+rVV10": 3.17, "HSE06-D3(BJ)": 2.77, "rev-vdW-DF2": 2.34, "RPBE": 0.81, "ωB97M-V": 3.19}], "agreement": {"margin": 0.03, "all methods but RPBE": {"on_each_member's_sign": {"agree": 3, "disagree": 0}, "on_each_pair's_order": {"agree": 3, "disagree": 0}}, "all methods": {"on_each_member's_sign": {"agree": 3, "disagree": 0}, "on_each_pair's_order": {"agree": 3, "disagree": 0}}, "HSE06-D3(BJ) against r²SCAN+rVV10": {"on_each_member's_sign": {"agree": 3, "disagree": 0}, "on_each_pair's_order": {"agree": 3, "disagree": 0}, "mean_difference": -0.423, "mean_absolute_difference_as_percent_of_the_mean_size": 9.8, "mean_absolute_difference_in_changes_between_members_as_percent_of_their_mean_size": 2.2}, "rev-vdW-DF2 against r²SCAN+rVV10": {"on_each_member's_sign": {"agree": 3, "disagree": 0}, "on_each_pair's_order": {"agree": 3, "disagree": 0}, "mean_difference": -0.927, "mean_absolute_difference_as_percent_of_the_mean_size": 21.5, "mean_absolute_difference_in_changes_between_members_as_percent_of_their_mean_size": 8.3}, "ωB97M-V against r²SCAN+rVV10": {"on_each_member's_sign": {"agree": 3, "disagree": 0}, "on_each_pair's_order": {"agree": 3, "disagree": 0}, "mean_difference": 0.02, "mean_absolute_difference_as_percent_of_the_mean_size": 0.5, "mean_absolute_difference_in_changes_between_members_as_percent_of_their_mean_size": 0.0}, "RPBE against r²SCAN+rVV10": {"on_each_member's_sign": {"agree": 3, "disagree": 0}, "on_each_pair's_order": {"agree": 3, "disagree": 0}, "mean_difference": -2.5, "mean_absolute_difference_as_percent_of_the_mean_size": 58.0, "mean_absolute_difference_in_changes_between_members_as_percent_of_their_mean_size": 12.2}}}]}